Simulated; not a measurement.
{"formula": "Ba2Ga2Ge2As", "space_group": "C2/m", "property": "Bader charges", "method": {"name": "r²SCAN, with Bader's analysis of the density", "program": "our DFT code", "known_error": "In our tests on over 100 crystals, our DFT code's and VASP's mean charges of an element differed by 0.01 e in the median, and by about 0.3 e at most, in perchlorates, where our DFT code's match a calculation with all the electrons."}, "notes": ["A Bader charge is not an oxidation state: in a salt it's usually smaller, and in an alloy it also counts how the atoms share the space.", "Our own script averages the atoms' charges, and gives any maximum of the density on a bond between two like atoms of a non-metal or metalloid to those atoms.", "Electrons between the atoms, as in an electride, count as an atom's unless the density has a maximum there."], "structure": {"cell": {"a": 10.551, "b": 4.717, "c": 9.331, "beta": 125.01}, "sites": [["Ba", "4i", 0.4353, 0, 0.1988], ["Ga", "4i", 0.2198, 0, 0.3482], ["Ge", "4i", 0.1408, 0, 0.5615], ["As", "2a", 0, 0, 0]], "relaxed_in": "r²SCAN", "starting_structure": "a calculated one from the Alexandria database"}, "values": {"mean_charges_e": {"Ba": 1.28, "Ga": 0.05, "Ge": -0.62, "As": -1.41}, "mean_basin_volumes_Å3": {"Ba": 29.0, "Ga": 19.9, "Ge": 27.1, "As": 38.2}}, "ground_state": {"method": "r²SCAN", "program": "our DFT code", "energy_above_hull_meV_per_atom": 109, "magnetic_order": "none"}, "run_times": {"this_property": ["Our DFT code, r²SCAN single point with Bader charges (7 atoms, 576 k-points): 22 s on 16 vCPUs (Intel Xeon)."]}}